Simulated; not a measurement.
{"formula": "Y6CoBr10", "space_group": "P-1", "property": "magnetic ground state among collinear orders", "method": {"name": "r²SCAN+rVV10", "program": "dft", "known_error": "On insulators without a U in our tests, it told rightly whether a magnet has a net moment or is an antiferromagnet in 124 of 135, missed measured ordered moments by 0.4 μB on average, and gave an order to 9 of 22 that really have none. Its competing phases and elements may have used one too. Put on one zero, their energies agreed within 0.13 meV per atom in nine of ten, but about one magnetic run in fifty ended in another state."}, "notes": ["The moments are spins alone, and a site's is that within a sphere whose radius is about 0.4 of its atom's shortest bond.", "A label such as Y1 counts that element's sites, in the structure's order.", "Without a U, the gap in r²SCAN+rVV10 of a compound with moments on an open d shell can be several times too narrow."], "caution": "Some of these results are doubtful; see the notes after them.", "values": {"magnetic_order": "antiferromagnetic", "kind_of_order_is_decided_in_this_method": false, "net_moment_μB_per_formula_unit": 0.0, "site_moments_μB": {"Y1": [0.08, -0.08], "Y2": [0.06, -0.06], "Y3": [0.06, -0.06], "Co": [0.4, -0.4]}, "list_of_orders": [{"order": "spins opposed in none of the Co–Co pairs at 7.21 Å, all at 8.88 Å and all at 9.03 Å", "energy_meV_per_magnetic_atom": -0.5}, {"order": "the ground state's order (spins opposed in all of the Co–Co pairs at 7.21 Å, all at 8.88 Å and all at 9.03 Å)", "energy_meV_per_magnetic_atom": -0.4}, {"order": "spins opposed in none of the Co–Co pairs at 7.21 Å, all at 8.88 Å and none at 9.03 Å", "energy_meV_per_magnetic_atom": -0.2}, {"order": "spins opposed in none of the Co–Co pairs at 7.21 Å, none at 8.88 Å and all at 9.03 Å", "energy_meV_per_magnetic_atom": -0.2}, {"order": "parallel spins on Co", "energy_meV_per_magnetic_atom": 0}]}, "structure": {"cell": {"a": 7.206, "b": 8.881, "c": 9.031, "alpha": 108.52, "beta": 97.37, "gamma": 105.78}, "sites": [["Y", "2i", 0.0282, 0.7109, 0.9122], ["Y", "2i", 0.1219, 0.0438, 0.7499], ["Y", "2i", 0.3666, 0.1388, 0.1801], ["Co", "1a", 0, 0, 0], ["Br", "2i", 0.0884, 0.3734, 0.8205], ["Br", "2i", 0.2037, 0.7312, 0.6424], ["Br", "2i", 0.2662, 0.0898, 0.4658], ["Br", "2i", 0.362, 0.4671, 0.278], ["Br", "2i", 0.4496, 0.8148, 0.0886]], "relaxed_in": "r²SCAN+rVV10", "starting_structure": "a calculated one from the Materials Project"}, "ground_state": {"method": "r²SCAN+rVV10", "program": "dft", "energy_above_hull_meV_per_atom": 0}, "notes_on_the_results": {"notes": ["By their coarse meshes of k-points, the list's energies can be several meV off.", "The magnetic order is undecided, since the lowest states are too close to rank with confidence. One of them has a net moment of 1.0 μB per formula unit, and the values are for another. Spins are opposed in all of the Co–Co pairs at 7.21 Å and in all at 8.88 Å. The spins form alternating (1 −1 1) layers, 5.2 Å apart. The spins lie 7.2 Å or more apart and hardly couple, so they would be paramagnetic at all but the lowest temperatures.", "This is the lowest state found from 13 collinear starts. The list's distances and energies, per Co, are from rougher runs with fewer k-points, on the structure relaxed from parallel spins. With the full k-points, and relaxed only where that promised a gain, this state lies 0.6 meV per Co below the state whose large Co spins are parallel. Relaxing this order promised next to no gain, so its structure is the one to which the parallel start relaxed. The gap depends on the order: in r²SCAN+rVV10 and on the same k-points, another state, with a net moment of 1.0 μB per formula unit, has a gap that is 0.10 eV narrower. The list leaves out further states, from −0.1 up."]}}